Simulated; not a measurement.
{"formula": "Y2CoNi2", "space_group": "Immm", "property": "plasma frequency and Fermi velocity", "method": {"name": "r²SCAN", "program": "The DFT code and BoltzTraP2 26.3.1", "known_error": "In our tests on 28 metals, its plasma frequencies missed the measured ones by 13% in the median and were mostly too high, most of all in the magnets Fe and FeSn, at 1.7 and 2.6 times the measured."}, "notes": ["BoltzTraP2 interpolated the bands from 1314 irreducible k-points. The sums over the Fermi surface are at 300 K, without spin–orbit coupling. The plasma frequency is Drude's, unscreened. All electrons are taken to have one mean free path λ, which isn't calculated. Correlations that make electrons heavier are left out.", "These are the figures of the magnetic order that is given, and can change much with that order.", "The remaining notes are on the crystal's structure and ground state.", "r²SCAN puts the magnetic metals Cr, Fe and Co too low in energy beside many of their compounds, so one that has been made can seem unstable, most of all where that element is among its competing phases.", "r²SCAN can give a metal moments that are too large, or that the real one lacks, and can choose the wrong order."], "values": {"plasma_frequency_eV": 2.68, "rms_fermi_velocity_1e5_m_per_s": 2.76, "resistivity_times_mean_free_path_1e-16_ohm_m2": 20.7, "lowest_plasma_frequency_eV": 2.3, "highest_plasma_frequency_eV": 3.07, "resistivity_times_mean_free_path_along_best_axis_1e-16_ohm_m2": 17.6, "resistivity_times_mean_free_path_along_worst_axis_1e-16_ohm_m2": 25.2}, "structure": {"cell": {"a": 4.103, "b": 5.092, "c": 8.523}, "sites": [["Y", "4i", 0, 0, 0.3072], ["Co", "2b", 0, 0.5, 0.5], ["Ni", "4g", 0, 0.2465, 0]], "relaxed_in": "r²SCAN", "starting_structure": "a calculated one from the Alexandria database"}, "ground_state": {"method": "r²SCAN", "program": "dft", "energy_above_hull_meV_per_atom": 46, "magnetic_order": "antiferromagnetic"}, "notes_on_the_results": {"notes": ["The plasma frequency is 3.07 eV along a, 2.63 along b and 2.30 along c, with a root mean square of 2.68. On their own k-mesh, these sums have 0.65 states per eV and atom at the Fermi level.", "The resistivity times λ is 17.6 × 10⁻¹⁶ Ω m² along a, 20.5 along b and 25.2 along c, with a harmonic mean of 20.7."]}, "run_times": {"this_property": ["r²SCAN single point with band energies, 9 runs (10 atoms, 480 k-points, spin-polarised): from 19 s (bands at 90 k-points) to 48 s (bands at 504 k-points) on 16 vCPUs, summing to 4.7 min.", "BoltzTraP2, band interpolation and Boltzmann transport, 4 runs (10 atoms, 20 bands): from 5 s (90 irreducible k-points) to 15 s (1,314 irreducible k-points) on 4 vCPUs (AMD EPYC), summing to 32 s.", "Together these used 77 vCPU-minutes."]}}